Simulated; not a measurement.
{"formula": "MgTiF6", "space_group": "R-3", "property": "lattice thermal conductivity", "of": {"temperature_K": 600}, "method": {"name": "the phonons' Boltzmann equation with three-phonon, four-phonon and isotope scattering, and wave-like tunnelling between branches, on forces from r²SCAN", "program": "The DFT code, phono3py 4.13 and FourPhonon 1.3, with our own scripts for the force constants", "known_error": "In our test of r²SCAN near 300 K on 7 crystals with such strongly damped phonons, it was typically a factor of 1.4 from the measured value, and mostly too low."}, "notes": ["The crystal is taken as perfectly ordered, and any mixing of its elements on one kind of site, as in a solid solution, would usually lower the conductivity, and greatly if their masses differ widely.", "The conductivity is a mean over directions, for the perfect lattice as it is at 0 K, whether or not that survives to this temperature.", "The force constants were fitted to the forces in 170 randomly displaced supercells, with Born charges found by perturbation theory with r²SCAN.", "The strongest bonds set the cubic forces' share, which says little of a loosely held atom.", "The carriers' medians are weighted by the heat that each mode carries, and that of the free path needn't be the product of the other two. These medians follow whichever modes still carry the heat, so more scattering can raise them.", "Branches are counted from the lowest at each wavevector.", "The phonons' mesh has 1,089 wavevectors, and a listed mode's share of the heat is that of all its equivalent wavevectors together. The modes nearest Γ also stand for the longer waves that the mesh misses, so their shares, and those of the lowest frequencies, depend on the mesh. The four-phonon rates are sampled at random, so the lifetime and share of a mode that is scattered mostly that way can be far off.", "Tunnelling between branches is in the conductivity, and is left out of the shares of the heat and of the medians.", "Wavevectors q are in the reciprocal axes of the conventional cell.", "The remaining notes are on the crystal's structure and ground state.", "The gap of a halide in r²SCAN is typically 25 to 35% too narrow, by our tests."], "caution": "Some of these results are doubtful; see the notes after them.", "structure": {"cell": {"a": 5.241, "c": 13.344}, "sites": [["Mg", "3a", 0, 0, 0], ["Ti", "3b", 0, 0, 0.5], ["F", "18f", 0.0101, 0.425, 0.2475]], "relaxed_in": "r²SCAN", "starting_structure": "a calculated one from the Materials Project"}, "values": {"conductivity_W_per_m_K": 2.3, "conductivity_by_axis_W_per_m_K": {"a": 2.1, "b": 2.1, "c": 2.6}, "isotopically_pure_conductivity_W_per_m_K": 2.3, "conductivity_in_100_nm_grains_W_per_m_K": 2.2, "conductivity_by_axis_within_one_100_nm_grain_W_per_m_K": {"a": 2.1, "b": 2.1, "c": 2.5}, "frequency_below_which_heat_is_carried_in_100_nm_grains_cm-1": {"50%": 107, "90%": 397}, "percent_of_heat_by_the_lowest_three_branches_in_100_nm_grains": 53, "lattice_thermal_diffusivity_mm2_per_s": 0.78, "isochoric_heat_capacity_MJ_per_m3_K": 2.95, "heat_carriers": {"median_free_path_nm": 1.5, "median_speed_km_per_s": 2.6, "median_lifetime_ps": 0.71, "percent_of_heat_capacity_that_carries_half_the_heat": 7.1}, "frequency_below_which_heat_is_carried_cm-1": {"50%": 103, "90%": 393}, "percent_of_heat_by_frequency_cm-1": {"0 to 100": 48, "100 to 200": 24, "200 to 300": 10, "300 to 400": 8, "400 to 500": 1, "500 to 600": 5, "over 600": 3}, "percent_of_heat_by_branch": {"1": 23, "2": 20, "3": 12, "4": 4, "5": 5, "6": 3, "7 to 24": 33}, "modes_that_carry_the_most_heat": [{"branch": 2, "at": "q = (1/11, 0, 0)", "equivalent_wavevectors": 6, "frequency_cm-1": 24, "speed_km_per_s": 4.0, "lifetime_ps": 8.0, "percent_of_heat": 2.9}, {"branch": 1, "at": "q = (1/11, 0, 0)", "equivalent_wavevectors": 6, "frequency_cm-1": 20, "speed_km_per_s": 3.7, "lifetime_ps": 7.1, "percent_of_heat": 2.2}, {"branch": 2, "at": "q = (0, 1/11, 1/3)", "equivalent_wavevectors": 6, "frequency_cm-1": 34, "speed_km_per_s": 3.6, "lifetime_ps": 5.5, "percent_of_heat": 1.8}, {"branch": 3, "at": "q = (1/11, 0, 0)", "equivalent_wavevectors": 6, "frequency_cm-1": 31, "speed_km_per_s": 5.0, "lifetime_ps": 2.6, "percent_of_heat": 1.5}, {"branch": 1, "at": "q = (1/11, 0, 1/3)", "equivalent_wavevectors": 6, "frequency_cm-1": 27, "speed_km_per_s": 2.6, "lifetime_ps": 7.7, "percent_of_heat": 1.3}, {"branch": 1, "at": "q = (0, 1/11, 1/3)", "equivalent_wavevectors": 6, "frequency_cm-1": 29, "speed_km_per_s": 2.9, "lifetime_ps": 6.4, "percent_of_heat": 1.2}, {"branch": 3, "at": "q = (0, 0, 1/3)", "equivalent_wavevectors": 2, "frequency_cm-1": 44, "speed_km_per_s": 5.1, "lifetime_ps": 4.2, "percent_of_heat": 1.2}, {"branch": 2, "at": "q = (1/11, 1/11, 1/3)", "equivalent_wavevectors": 6, "frequency_cm-1": 46, "speed_km_per_s": 3.8, "lifetime_ps": 3.0, "percent_of_heat": 0.8}], "heat_capacity_weighted_anharmonic_linewidth_percent_of_frequency": 7.5, "cubic_forces_at_classical_thermal_displacements_percent_of_harmonic": 25, "four_phonon_percent_of_heat_carrying_phonons_scattering": 31, "tunnelling_percent_of_conductivity": 31}, "ground_state": {"method": "r²SCAN", "program": "dft", "energy_above_hull_meV_per_atom": 0, "magnetic_order": "none"}, "notes_on_the_results": {"notes": ["The conductivity would be 39% higher without four-phonon scattering, and 2% lower in the relaxation-time approximation.", "Our own correction for the longest sound waves, which phono3py's mesh samples poorly, gives 4% of the conductivity.", "The grains' walls are taken to scatter every phonon. The conductivity in grains includes 0.72 W/(m K) of tunnelling, which was calculated again with the walls' scattering added to the modes' widths. The values by axis within one grain include tunnelling.", "Tunnelling isn't calculated again for the mean values without four-phonon scattering and with one isotope of each element, but is held at 0.71 W/(m K).", "By the fitted force constants, the lowest optical mode at Γ is 79 cm⁻¹, with 100% of its kinetic energy on F; and the lowest mode of the waves that double the cell, at q = (0, 1/2, 1), is 76 cm⁻¹, with 57% of its kinetic energy on F, 28% on Ti and 14% on Mg. A mode can be low because its atoms are heavy, so these shares needn't show which atom is held most loosely.", "At 600 K its phonons are strongly damped. Heat then also shifts their frequencies, which is left out, and can change the value by a third or more.", "A separate calculation of its harmonic spectrum, by frozen waves, found no imaginary mode at its own wavevectors."]}, "run_times": {"this_property": ["Drawing of randomly displaced supercells: 2 s on 4 vCPUs (AMD EPYC).", "r²SCAN single point, 174 runs: from 6 s (24 atoms, 12 k-points) to 21 s (40 atoms, 12 k-points) on 4 vCPUs (AMD EPYC), summing to 35 min.", "r²SCAN DFPT permittivity and Born charges with their ground state (8 atoms, 98 k-points, further k-points of its own for the field's response): 6 s on 16 vCPUs (AMD EPYC).", "phono3py and FourPhonon, phonon Boltzmann transport with three-phonon scattering and randomly sampled four-phonon processes, after a fit of force constants to given forces (8 atoms, 1,089 three-phonon q-points): 3.6 min on 16 vCPUs (AMD EPYC).", "Together these used 3.3 vCPU-hours."]}}